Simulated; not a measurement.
{"formula": "C2H6CsF2Ga", "space_group": "C2/c", "property": "one free layer's structure and bands, and the energy to peel it off the crystal", "method": {"name": "r²SCAN+rVV10, with HSE06 for the gap that is marked so", "program": "dft", "known_error": "In our tests its exfoliation energies lay within the wide scatter of measurements for three crystals and 35% under the one measurement for a fourth, the gaps of 11 monolayers were on average a fifth narrower than tunnelling spectra give on a substrate (which itself narrows them), and the ionisation energies of three dichalcogenides were within 0.15 eV of the usual values on a substrate, so that with the narrow gaps their affinities came out 0.4 to 0.6 eV too large, while wide-gap BN's ionisation energy was 1.5 eV too small. Those tests were all without HSE06."}, "notes": ["The layer's values leave out spin–orbit coupling.", "The shortest contact between the crystal's layers is H–H.", "The layer was relaxed with about 14 Å of vacuum between its images, keeping its symmetry, and wasn't tested for distortions or unstable vibrations.", "The space group and the ground state are the bulk crystal's, as are the sizes of the errors in the later notes, though their warnings about the method hold for the layer too.", "The remaining notes are on the crystal's structure and ground state.", "The gap in r²SCAN+rVV10 is typically 20 to 30% too narrow, by our tests."], "caution": "Some of these results are doubtful; see the notes after them.", "values": {"exfoliation_energy_meV_per_Å2": null, "layer_band_gap_eV": null, "layer_spacing_in_the_crystal_Å": 8.83, "shortest_contact_between_layers_Å": 2.45}, "structure": {"free_layer": {"layer_group_in_its_standard_setting": "p2_1/b11", "cell": {"a": 7.827, "b": 9.017, "gamma": 90.0}, "columns": ["element", "x", "y", "height_Å"], "atoms": [["Cs", 0.1643, 0.6089, -1.555], ["Cs", 0.6643, 0.8911, -1.555], ["Cs", 0.3357, 0.1089, 1.555], ["Cs", 0.8357, 0.3911, 1.555], ["Ga", 0.1655, 0.0302, -2.285], ["Ga", 0.6655, 0.4698, -2.285], ["Ga", 0.3345, 0.5302, 2.285], ["Ga", 0.8345, 0.9698, 2.285], ["C", 0.3107, 0.0361, -3.879], ["C", 0.8107, 0.4639, -3.879], ["C", 0.0389, 0.1832, -1.291], ["C", 0.5389, 0.3168, -1.291], ["C", 0.4611, 0.6832, 1.291], ["C", 0.9611, 0.8168, 1.291], ["C", 0.1893, 0.5361, 3.879], ["C", 0.6893, 0.9639, 3.879], ["H", 0.238, 0.0722, -4.751], ["H", 0.738, 0.4278, -4.751], ["H", 0.3578, 0.9243, -4.086], ["H", 0.8578, 0.5757, -4.086], ["H", 0.4203, 0.1102, -3.782], ["H", 0.9203, 0.3898, -3.782], ["H", 0.4465, 0.2597, -1.928], ["H", 0.9465, 0.2402, -1.928], ["H", 0.1233, 0.2665, -0.852], ["H", 0.6233, 0.2335, -0.852], ["H", 0.4684, 0.3694, -0.474], ["H", 0.9684, 0.1306, -0.474], ["H", 0.0316, 0.8694, 0.474], ["H", 0.5316, 0.6306, 0.474], ["H", 0.3767, 0.7665, 0.852], ["H", 0.8767, 0.7335, 0.852], ["H", 0.0535, 0.7598, 1.928], ["H", 0.5535, 0.7403, 1.928], ["H", 0.0797, 0.6102, 3.782], ["H", 0.5797, 0.8898, 3.782], ["H", 0.1422, 0.4243, 4.086], ["H", 0.6422, 0.0757, 4.086], ["H", 0.262, 0.5722, 4.751], ["H", 0.762, 0.9278, 4.751], ["F", 0.0085, 0.8787, -2.564], ["F", 0.5085, 0.6213, -2.564], ["F", 0.2937, 0.9313, -0.966], ["F", 0.7937, 0.5687, -0.966], ["F", 0.2063, 0.4313, 0.966], ["F", 0.7063, 0.0687, 0.966], ["F", 0.4915, 0.3787, 2.564], ["F", 0.9915, 0.1213, 2.564]], "relaxed_in": "r²SCAN+rVV10"}, "bulk_crystal": {"cell": {"a": 19.086, "b": 8.856, "c": 7.966, "beta": 112.22}, "sites": [["Cs", "8f", 0.1618, 0.146, 0.2589], ["Ga", "8f", 0.1211, 0.2839, 0.7271], ["C", "8f", 0.0273, 0.2918, 0.5111], ["C", "8f", 0.1786, 0.4395, 0.9008], ["H", "8f", 0.0207, 0.3071, 0.9476], ["H", "8f", 0.0203, 0.1829, 0.4417], ["H", "8f", 0.0261, 0.3815, 0.4161], ["H", "8f", 0.1424, 0.5059, 0.9515], ["H", "8f", 0.2072, 0.4829, 0.3411], ["H", "8f", 0.2221, 0.3848, 1.0168], ["F", "8f", 0.1091, 0.1266, 0.868], ["F", "8f", 0.1925, 0.1861, 0.6553]], "relaxed_in": "r²SCAN+rVV10", "starting_structure": "a calculated one from the Materials Project"}}, "ground_state": {"method": "r²SCAN+rVV10", "program": "dft", "energy_above_hull_meV_per_atom": 54, "magnetic_order": "none"}, "notes_on_the_results": {"notes": ["The state of the free layer is in doubt, since its cell was still changing at our limit on its steps. So the relaxed layer's figures are unreliable, and none is given as a value. Its structure is given as its runs left it.", "Where the edges lie is less sure than the gap, since other valleys may come close.", "In HSE06, by the DFT code, at the same positions and without spin–orbit coupling, the layer's gap is 6.05 eV, direct or nearly so. The crystal's gap in HSE06 is 6.09 eV.", "The lowest empty level lies so near the vacuum's that it may be a diffuse state, which spreads out from the layer's faces. Its depth, and so the gap and the affinity, can depend much on the functional."]}, "run_times": {"this_property": ["r²SCAN+rVV10 single point, 14 runs (48 atoms): from 7 s (3×3×3 k-mesh) to 19 s (9 k-points, cell with vacuum) on 16 vCPUs (AMD EPYC), summing to 2.6 min.", "r²SCAN+rVV10 relaxation in a fixed cell, 14 runs (48 atoms): from 19 s (9 k-points, cell with vacuum, 3 steps) to 30 s (9 k-points, cell with vacuum, 7 steps) on 16 vCPUs (AMD EPYC), summing to 5.8 min.", "r²SCAN+rVV10 single point with band energies, 2 runs (48 atoms, 9 k-points, cell with vacuum): 22 s (bands at 10 k-points) and 48 s (bands at 39 k-points) on 16 vCPUs (AMD EPYC).", "HSE06 single point with band energies (48 atoms, 4 k-points, bands at 1 k-point, cell with vacuum): 43 s on 32 vCPUs (AMD EPYC).", "HSE06 single point (48 atoms, 12 k-points): 20 s on 16 vCPUs (AMD EPYC).", "Together these used 3.0 vCPU-hours."]}}